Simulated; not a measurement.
{"formula": "Y2Ni4CuGe3", "space_group": "P-4m2", "property": "Bader charges", "method": {"name": "r²SCAN, with Bader's analysis of the density", "program": "our DFT code", "known_error": "In our tests on over 100 crystals, our DFT code's and VASP's mean charges of an element differed by 0.01 e in the median, and by about 0.3 e at most, in perchlorates, where our DFT code's match a calculation with all the electrons."}, "notes": ["Sites are numbered by element in the order of the structure's list, and are given only where an element's atoms differ by 0.05 e or more.", "A Bader charge is not an oxidation state: in a salt it's usually smaller, and in an alloy it also counts how the atoms share the space.", "Our own script averages the atoms' charges, and gives any maximum of the density on a bond between two like atoms of a non-metal or metalloid to those atoms.", "Electrons between the atoms, as in an electride, count as an atom's unless the density has a maximum there."], "values": {"mean_charges_e": {"Y": 1.77, "Ni": -0.49, "Cu": -0.22, "Ge": -0.45}, "charges_of_unlike_sites_e": {"Ni1": -0.36, "Ni2": -0.36, "Ni3": -0.62, "Ge1": -0.4, "Ge2": -0.48}, "mean_basin_volumes_Å3": {"Y": 14.8, "Ni": 14.6, "Cu": 13.9, "Ge": 17.8}}, "structure": {"cell": {"a": 4.03, "c": 9.563}, "sites": [["Y", "2g", 0, 0.5, 0.2534], ["Ni", "1a", 0, 0, 0], ["Ni", "1b", 0.5, 0.5, 0], ["Ni", "2g", 0, 0.5, 0.6274], ["Cu", "1c", 0.5, 0.5, 0.5], ["Ge", "1d", 0, 0, 0.5], ["Ge", "2g", 0, 0.5, 0.8687]], "relaxed_in": "r²SCAN", "starting_structure": "a calculated one from the Alexandria database"}, "ground_state": {"method": "r²SCAN", "program": "our DFT code", "energy_above_hull_meV_per_atom": 6, "magnetic_order": "none"}, "run_times": {"this_property": ["Our DFT code, r²SCAN single point with Bader charges (10 atoms, 576 k-points): 66 s on 4 vCPUs (AMD EPYC)."]}}